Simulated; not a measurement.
{"formula": "CoPdGa2", "space_group": "P4/mmm", "property": "plasma frequency and Fermi velocity", "method": {"name": "r²SCAN", "program": "The DFT code and BoltzTraP2 26.3.1", "known_error": "In our tests on 28 metals, its plasma frequencies missed the measured ones by 13% in the median and were mostly too high, most of all in the magnets Fe and FeSn, at 1.7 and 2.6 times the measured."}, "notes": ["BoltzTraP2 interpolated the bands from 354 irreducible k-points. The sums over the Fermi surface are at 300 K, without spin–orbit coupling. The plasma frequency is Drude's, unscreened. All electrons are taken to have one mean free path λ, which isn't calculated. Correlations that make electrons heavier are left out.", "These are the figures of the magnetic order that is given, and can change much with that order.", "The remaining notes are on the crystal's structure and ground state.", "r²SCAN puts the magnetic metals Cr, Fe and Co too low in energy beside many of their compounds, so one that has been made can seem unstable, most of all where that element is among its competing phases.", "r²SCAN can give a metal moments that are too large, or that the real one lacks, and can choose the wrong order."], "values": {"plasma_frequency_eV": 6.13, "rms_fermi_velocity_1e5_m_per_s": 7.84, "resistivity_times_mean_free_path_1e-16_ohm_m2": 10.9, "lowest_plasma_frequency_eV": 5.43, "highest_plasma_frequency_eV": 6.44, "resistivity_times_mean_free_path_along_best_axis_1e-16_ohm_m2": 9.76, "resistivity_times_mean_free_path_along_worst_axis_1e-16_ohm_m2": 14.1, "spin_polarisation_of_current_percent": 48}, "structure": {"cell": {"a": 2.962, "c": 5.977}, "sites": [["Co", "1a", 0, 0, 0], ["Pd", "1b", 0, 0, 0.5], ["Ga", "2h", 0.5, 0.5, 0.2258]], "relaxed_in": "r²SCAN", "starting_structure": "a calculated one from the Alexandria database"}, "ground_state": {"method": "r²SCAN", "program": "dft", "energy_above_hull_meV_per_atom": 47, "magnetic_order": "ferromagnetic"}, "notes_on_the_results": {"notes": ["The plasma frequency is 6.44 eV in the ab plane and 5.43 along c, with a root mean square of 6.13.", "The resistivity times λ is 9.76 × 10⁻¹⁶ Ω m² in the ab plane and 14.1 along c, with a harmonic mean of 10.9.", "The mean plasma frequency is 5.26 eV for the majority spin and 3.14 eV for the minority spin, which add in squares. In these sums the two spins have 0.16 and 0.14 states per eV and atom, with root-mean-square velocities of 9.21 and 5.89 × 10⁵ m/s. With one relaxation time, the current's spin polarisation is 48%, in favour of the majority spin."]}, "run_times": {"this_property": ["r²SCAN single point with band energies (4 atoms, 3,872 k-points, bands at 140 k-points, spin-polarised): 35 s on 4 vCPUs (Intel Xeon).", "r²SCAN single point with band energies, 2 runs (4 atoms, 3,872 k-points, spin-polarised): 12 s (bands at 354 k-points) and 13 s (bands at 320 k-points) on 16 vCPUs (AMD EPYC).", "BoltzTraP2, band interpolation and Boltzmann transport, 2 runs (4 atoms): 13 s (6 bands, 140 irreducible k-points) and 17 s (7 bands, 354 irreducible k-points) on 4 vCPUs (AMD EPYC).", "Together these used 11 vCPU-minutes."]}}